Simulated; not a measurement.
{"formula": "Th3SnN3", "space_group": "C2/m", "property": "electric field gradients and quadrupole couplings", "method": {"name": "r²SCAN", "program": "dft", "known_error": "In our tests on 74 crystals, none a known magnet or with a U, 83 quadrupole couplings lay typically 10% from the measured ones, but small ones can be far off, and in four salts with nearly degenerate d orbitals Fe's Mössbauer splittings were mostly 1.6 to 3 times too large."}, "notes": ["The gradients are for atoms at rest. Vzz is the tensor's principal value of largest size. A coupling is the size of eQVzz/h, for the isotope's tabulated quadrupole moment Q (Stone, IAEA, INDC(NDS)-0833, 2021). A site's number counts its element's sites in the structure's order.", "Spin–orbit coupling is left out, which can move the gradients at and beside Th and Sn. In our tests it moved some heavy elements' by next to nothing, and Bi's in Bi₂Se₃ by over half.", "We haven't compared a gradient at Th1, Th2 and Th3 with measurement, so the known error doesn't cover it.", "The gradients are those of the magnetic state, whose order, uneven filling of the orbitals or slight distortion can give a site a gradient or an asymmetry that the structure's symmetry forbids. Where it makes a site's atoms differ, the largest is given. An NQR line leaves out the hyperfine field of that order, which would split it."], "caution": "Some of these results are doubtful; see the notes after them.", "values": {"sites": {"Th1": {"Vzz_1e21_V_per_m2": 23.7, "asymmetry": 0.65, "isotope": "229Th", "quadrupole_coupling_size_MHz": 1779, "highest_NQR_line_MHz": 499}, "Th2": {"Vzz_1e21_V_per_m2": 50.3, "asymmetry": 0.55, "isotope": "229Th", "quadrupole_coupling_size_MHz": 3786, "highest_NQR_line_MHz": 1078}, "Th3": {"Vzz_1e21_V_per_m2": 59.8, "asymmetry": 0.88, "isotope": "229Th", "quadrupole_coupling_size_MHz": 4499, "highest_NQR_line_MHz": 1213}, "Sn": {"Vzz_1e21_V_per_m2": -22.1, "asymmetry": 0.23}, "N1": {"Vzz_1e21_V_per_m2": 2.17, "asymmetry": 0.15, "Vzz_axis": "towards a neighbouring Th", "isotope": "14N", "quadrupole_coupling_size_MHz": 1.07, "highest_NQR_line_MHz": 0.844}, "N2": {"Vzz_1e21_V_per_m2": 0.81, "asymmetry": 0.57, "Vzz_axis": "along a", "isotope": "14N", "quadrupole_coupling_size_MHz": 0.399, "highest_NQR_line_MHz": 0.355}, "N3": {"Vzz_1e21_V_per_m2": 1.23, "asymmetry": 0.09, "Vzz_axis": "towards a neighbouring Th", "isotope": "14N", "quadrupole_coupling_size_MHz": 0.609, "highest_NQR_line_MHz": 0.47}}}, "structure": {"cell": {"a": 14.356, "b": 3.989, "c": 12.483, "beta": 120.59}, "sites": [["Th", "4i", 0.1254, 0, 0.436], ["Th", "4i", 0.1268, 0, 0.899], ["Th", "4i", 0.3479, 0, 0.7982], ["Sn", "4i", 0.389, 0, 0.3353], ["N", "4i", 0.0634, 0, 0.1983], ["N", "4i", 0.3073, 0, 0.5942], ["N", "4i", 0.33, 0, 0.9842]], "relaxed_in": "r²SCAN", "starting_structure": "a calculated one from the Alexandria database"}, "ground_state": {"method": "r²SCAN", "program": "dft", "energy_above_hull_meV_per_atom": 0, "magnetic_order": "antiferromagnetic"}, "notes_on_the_results": {"notes": ["By Löwdin's projections, N1's p orbital along the axis of Vzz holds 1.35 electrons, and the two across it 1.38 each on average; N2's p orbital along the axis of Vzz holds 1.35 electrons, and the two across it 1.35 each on average; N3's p orbital along the axis of Vzz holds 1.37 electrons, and the two across it 1.38 each on average. These counts move charge from anions to cations, so they compare only between sites with like neighbours, and to about 0.03 electron. In our tests an imbalance of under 0.2 electron followed the gradient poorly.", "At Th1, Th2, Th3 and Sn, a coarser mesh of k-points may change the gradient by up to a quarter, or by 0.04 × 10²¹ V/m² where it is small.", "Where the asymmetry is near 1, Vzz's sign and axis say little.", "The remaining notes are on the crystal's structure and ground state.", "Each spin is spread over several atoms or lies between them. The spin density's absolute value adds up to 0.41 μB per formula unit, and the moments within atomic spheres, without their signs, to 0.14. The state that counts as parallel spins has a net moment of 0.32 μB per formula unit. DFT often gives a metal weak moments that the real one lacks, so this one's may not be real.", "Another opposed order of its spins, which wasn't relaxed, may lie as low, and would have somewhat different moments and bands."]}, "run_times": {"this_property": ["r²SCAN single point with electric field gradients, 2 runs (28 atoms, spin-polarised): 3.2 min (168 k-points) and 6.4 min (100 k-points) on 16 vCPUs (Intel Xeon).", "r²SCAN single point (28 atoms, 160 k-points, spin-polarised): 2.5 min on 16 vCPUs (Intel Xeon).", "Together these used 3.2 vCPU-hours."]}}